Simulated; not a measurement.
{"film": "amorphous In–Zn oxide (In:Zn = 2:1)", "atoms_in_a_cell": {"In": 48, "Zn": 24, "O": 96}, "method": "Plane-wave PAW calculations in our DFT code, on periodic amorphous cells of about 72 metal atoms, which a learned potential quenched and r²SCAN relaxed. The other methods are single points there, and the nuclei are at rest. DD-PBE0 has 1/ε∞ of exact exchange, and HISS is a double range-separated hybrid. DD-RSH-CAM has Thomas and Fermi's range here, counting the d shells, which isn't fitted to ε(q) as the published method's is. In the gaps that share is 0.246 and that range 1.28 Å⁻¹, while for ε∞ DD-PBE0's share is 1.11 over r²SCAN's ε∞ of the cell. The structures are from the one k-point (¼, ¼, ¼), and the levels and masses from a 2×2×2 mesh that includes Γ. Permittivities are by perturbation theory, with the field on a shifted 2×2×2 mesh. The middle of the smooth cutoff is at 540 eV, or 510 in the hybrids and 570 in TASK, and the ageing's trials were at 330.", "film's_making": "The film is modelled by 8 cubic, periodic and stoichiometric cells of 168 atoms, with no surface and no hydrogen of their own. A learned potential cooled each from a melt, at 30 K/ps from 1,900 to 700 K, at no pressure. Most compositions were cooled more slowly, but those like this one then tend to crystallise. r²SCAN relaxed the cells to zero pressure, though a cube keeps a shear stress of about 1 GPa, and aged them: it put a vacancy (neutral, and +2) or a proton at each O, or a hydride beside each metal atom, relaxed, undid that and relaxed again, and kept any form that was over 0.04 eV lower with no O–O or metal–metal bond. A wider search can still find lower ones. A sputtered or ALD film isn't made so, and its structure may differ.", "definitions": "The gap is from the highest filled level to the lowest empty one. The former is a localised tail state, so it isn't a Tauc gap. An edge's zero is the electrostatic potential within 0.5 Å of the O nuclei, less the free atom's, as a mean. It depends on the PAW datasets, so only changes between films in one method mean anything. Those aren't band offsets, since the zero moves with O's neighbours, as a core level does. The mass is the mean of three at the conduction band's minimum, with no carriers. The ions' part is harmonic and at fixed strain, and one soft mode can raise it greatly, so a film's is its cells' median. A metal atom is bonded to each O within 2.65 Å for In, 2.4 for Ga and 2.5 for Zn. The number of atoms that a state is spread over is the inverse of the sum of their shares' squares. Bragg strength is the mean of the three largest |⟨exp(ik·r)⟩|², and crystal-like atoms are counted by Steinhardt's q₆, each for the more ordered of the cations and the anions. A cell that passed 0.35 or 25% was dropped.", "known_errors": "In one cell of InGaZnO₄, Γ alone gave gaps within 0.05 eV (1.1%) of this mesh's in r²SCAN, TASK, HSE06, PBE0, DD-RSH-CAM and G₀W₀, and finer meshes raised r²SCAN's ε∞ by 0.4%. G₀W₀'s gap there, at Γ, was 21% wider from HSE06 than from r²SCAN. Before any ageing, eight cells of InGaZnO₄ that were three times as large had mean gaps at Γ 11 ± 4% narrower in r²SCAN and 7 ± 2% in HSE06 than eight of this size (with standard errors). So the gap isn't converged in size, probably since a larger cell holds a deeper tail state. In r²SCAN those cells were 1.3 ± 0.8% denser, and their mean bonds 0.1 to 0.2% longer. For ten cells drawn at random across the films, r²SCAN in VASP (at 600 eV, with its own PAW datasets) gave gaps at Γ 1.2 to 2.7% narrower than our DFT code's, and pressures of 0.8 to 1.1 GPa, which our DFT code's stiffnesses turn into 0.8 to 1.2% more volume. With harder datasets, at 750 eV and Γ alone, one of them had −0.6 GPa.", "lab_check": "Against measured films, r²SCAN's densities of InGaZnO₄, In₂O₃ and Ga₂O₃ were 2.3% off and the peaks of six bond lengths 0.9% (root mean squares), within our bars of 5 and 2%. Ten measured gaps, of eight compositions from In:Ga:Zn 1:0:1 to Ga₂O₃, were compared with the nearest of ours. On average HSE06's were 21% too narrow, which misses our bar of 15%, r²SCAN's 56%, TASK's 25% and those of G₀W₀ on r²SCAN 6%, while HISS's were 8% too wide, DD-PBE0's 9% and DD-RSH-CAM's 34%. A measured gap is an extrapolated onset, which leaves out the tail states that set these. HSE06's changes with composition were off by 18% of the measured changes (0.14 eV), within our bar of 50%. With no bar set, for InGaZnO₄ and Ga₂O₃ the root of DD-PBE0's ε∞ was 3 to 5% under the refractive index at 620 to 980 nm, and that ε∞ with the ions' part was 1 and 10% over the static permittivity. The masses and edges weren't checked.", "cell": 4, "structure_in_r²SCAN": {"cube's_side_Å": 13.0218, "positions_Å": ["In 6.195 7.771 5.974", "In 7.895 10.146 4.225", "In 13.020 7.574 0.285", "In 1.266 3.507 3.858", "In 9.746 4.131 8.938", "In 0.580 1.640 12.968", "In 6.971 2.751 0.967", "In 3.574 10.975 9.927", "In 4.676 4.835 3.808", "In 5.894 12.692 3.100", "In 11.262 8.801 5.660", "In 6.144 12.671 8.818", "In 1.088 10.424 7.160", "In 12.996 12.210 9.806", "In 0.866 8.961 10.118", "In 12.604 4.603 6.484", "In 8.438 10.738 10.856", "In 3.173 6.475 11.996", "In 1.182 9.780 4.071", "In 12.609 6.581 3.892", "In 2.371 12.626 1.858", "In 10.116 3.659 12.197", "In 10.979 9.885 12.484", "In 7.335 6.311 8.463", "In 9.754 0.226 8.723", "In 12.065 12.169 2.394", "In 12.728 5.727 10.268", "In 2.425 6.709 2.340", "In 4.872 8.787 3.291", "In 3.214 3.013 1.081", "In 0.775 11.226 12.604", "In 4.845 10.922 5.832", "In 4.630 0.751 12.056", "In 10.128 2.364 6.200", "In 3.638 7.569 9.101", "In 10.486 4.275 3.149", "In 5.841 5.910 1.010", "In 4.809 4.709 7.025", "In 10.578 8.887 2.473", "In 8.492 10.528 7.510", "In 10.401 0.262 12.330", "In 2.802 7.273 5.835", "In 2.267 4.657 9.107", "In 7.295 3.224 4.192", "In 12.726 2.518 10.155", "In 10.927 9.181 9.073", "In 8.440 11.775 1.389", "In 8.432 6.816 3.644", "Zn 4.668 4.095 11.575", "Zn 6.076 8.224 11.319", "Zn 3.268 9.270 0.936", "Zn 9.856 6.327 0.843", "Zn 5.806 9.491 8.539", "Zn 4.957 1.494 5.919", "Zn 5.615 10.845 12.997", "Zn 12.227 1.472 4.426", "Zn 2.315 0.062 4.639", "Zn 2.370 1.442 9.935", "Zn 4.819 2.221 9.236", "Zn 2.837 12.817 7.468", "Zn 7.588 5.173 11.396", "Zn 12.800 4.650 0.777", "Zn 9.864 6.420 6.817", "Zn 12.686 0.977 7.461", "Zn 7.345 2.584 7.542", "Zn 10.939 11.883 5.671", "Zn 7.818 12.978 5.715", "Zn 7.246 8.740 0.972", "Zn 9.368 7.108 10.738", "Zn 7.877 1.809 10.993", "Zn 2.108 2.642 6.910", "Zn 9.379 0.878 3.135", "O 3.013 4.053 2.902", "O 6.207 4.291 2.465", "O 4.330 8.764 5.427", "O 6.837 8.107 3.983", "O 7.314 6.901 10.491", "O 8.648 4.784 4.048", "O 1.098 4.037 10.749", "O 2.210 7.676 0.419", "O 6.431 12.293 1.052", "O 6.372 4.366 12.601", "O 2.742 11.461 5.901", "O 2.715 8.859 2.903", "O 3.971 5.454 10.256", "O 6.597 4.385 8.043", "O 4.638 11.763 11.614", "O 3.128 6.194 7.625", "O 9.923 8.770 7.317", "O 1.934 7.174 10.434", "O 5.762 1.504 7.744", "O 9.382 11.298 12.599", "O 7.524 1.768 2.736", "O 12.389 4.487 4.100", "O 7.754 6.894 1.485", "O 12.175 7.686 9.822", "O 0.347 12.845 0.934", "O 3.575 0.071 9.246", "O 3.626 3.403 8.082", "O 4.824 11.161 8.004", "O 9.445 6.223 8.878", "O 10.386 2.372 3.992", "O 10.819 4.350 1.093", "O 7.924 12.675 7.695", "O 5.221 9.371 1.278", "O 1.725 6.406 4.280", "O 9.847 11.061 9.090", "O 11.613 2.027 12.189", "O 12.387 8.667 3.676", "O 12.700 10.255 8.875", "O 10.894 8.022 0.566", "O 6.186 1.017 10.482", "O 11.905 11.769 11.657", "O 10.183 0.069 1.445", "O 6.794 9.801 6.445", "O 7.113 10.660 9.319", "O 7.938 6.643 6.413", "O 9.799 8.990 10.898", "O 2.507 10.965 0.636", "O 8.549 9.777 2.089", "O 2.674 1.102 0.338", "O 5.755 10.647 3.878", "O 12.329 10.558 5.850", "O 12.311 2.418 6.186", "O 5.080 7.142 12.548", "O 11.735 0.830 9.300", "O 1.046 11.702 3.362", "O 0.966 3.225 1.225", "O 1.139 2.183 8.540", "O 4.778 6.090 5.467", "O 1.329 8.762 5.885", "O 1.605 11.027 10.695", "O 7.074 9.654 12.229", "O 11.652 10.406 1.463", "O 3.053 1.185 6.106", "O 10.743 0.367 6.835", "O 8.064 1.988 5.713", "O 11.630 6.714 5.848", "O 5.398 3.361 5.245", "O 11.171 12.902 4.037", "O 0.891 12.465 7.837", "O 9.164 2.277 8.188", "O 12.615 5.857 12.316", "O 9.563 8.677 4.337", "O 9.034 0.231 10.713", "O 0.362 6.272 1.917", "O 0.894 0.864 11.037", "O 5.651 7.584 8.055", "O 3.854 2.432 10.912", "O 4.521 6.646 2.601", "O 8.054 12.293 3.442", "O 3.813 0.077 3.217", "O 0.028 9.282 12.144", "O 3.663 4.821 0.181", "O 8.471 3.637 10.548", "O 0.350 5.188 8.325", "O 4.647 9.056 10.210", "O 9.059 11.273 5.633", "O 5.858 12.906 5.296", "O 11.287 4.067 10.318", "O 10.427 6.516 2.835", "O 1.578 4.102 5.831", "O 2.425 9.411 8.627", "O 5.090 2.038 0.601", "O 1.020 1.444 3.786", "O 9.395 5.719 12.104", "O 8.645 2.191 12.839", "O 10.479 4.415 6.921"], "greatest_shear_stress_from_being_held_cubic_GPa": 1.8}, "network_in_r²SCAN": {"percent_of_atoms_by_their_number_of_bonds": {"In": {"4": 4, "5": 52, "6": 42, "7": 2}, "Zn": {"4": 67, "5": 33}, "O": {"3": 25, "4": 71, "5": 4}}, "bonds'_quartiles_Å": {"In–O": [2.11, 2.164, 2.218], "Zn–O": [1.951, 2.004, 2.069]}, "percent_of_linked_polyhedra_that_share": {"a corner": 71, "an edge": 29, "a face": 0}, "radius_of_a_cell's_widest_void_to_the_nuclei_Å": 2.5, "Bragg_strength": 0.15, "percent_of_crystal-like_atoms": 0, "mean_Bader_charges_e": {"In": 1.92, "Zn": 1.3, "O": -1.28}}, "edge_states_in_HSE06": {"highest_filled": {"atoms_that_it_is_spread_over": 11, "percent_on": {"In": 3, "Zn": 10, "O": 87}}, "lowest_empty": {"atoms_that_it_is_spread_over": 157, "percent_on": {"In": 37, "Zn": 13, "O": 51}}}, "warnings_on_these_values": ["permittivities: soft_polar_mode"], "values": {"gap, in eV": {"r²SCAN": 0.88, "TASK": 1.76, "HSE06": 1.9, "HISS": 2.79, "DD-PBE0": 2.55, "DD-RSH-CAM": 3.32, "G₀W₀ on r²SCAN": 2.11}, "valence edge against a reference at the O atoms, in eV": {"r²SCAN": -10.2, "TASK": -10.72, "HSE06": -10.97, "HISS": -11.99, "DD-PBE0": -11.35, "DD-RSH-CAM": -12.16}, "conduction edge against a reference at the O atoms, in eV": {"r²SCAN": -9.32, "TASK": -8.95, "HSE06": -9.07, "HISS": -9.2, "DD-PBE0": -8.81, "DD-RSH-CAM": -8.84}, "electron's effective mass, in m₀": {"r²SCAN": 0.19, "TASK": 0.244, "HSE06": 0.22}, "optical permittivity ε∞": {"r²SCAN": 4.54, "DD-PBE0": 4.07}, "ions' part of the static permittivity": {"r²SCAN": 10.7}, "density, in g/cm³": {"r²SCAN": 6.48}, "mean In–O bond, in Å": {"r²SCAN": 2.176}, "mean Zn–O bond, in Å": {"r²SCAN": 2.027}, "mean number of bonds of In": {"r²SCAN": 5.42}, "mean number of bonds of Zn": {"r²SCAN": 4.33}, "mean number of bonds of O": {"r²SCAN": 3.79}}, "ageing_in_r²SCAN": {"trials": 360, "of_which_lowered_the_cell": 0, "lower_forms_taken": 0, "each_cell's_fall_in_energy_eV": [0.0], "like_trials_afterwards_at_random_sites": 24, "falls_of_over_0.04_eV_in_those": []}, "note_on_the_runs": "A run of the ageing, or of its test, holds dozens to hundreds of relaxations, of which only the longest gives the steps and atoms below. A figure in a warning there is one run's.", "run_times": ["anneals by molecular dynamics, and relaxations with a learned potential, and not DFT, 3 runs (168 atoms): 133 to 967 s each on one shared H100.", "r²SCAN relaxation of the atoms and the volume, in our DFT code (168 atoms): 13 s on one H200.", "r²SCAN relaxations that age the cell, in our DFT code, 2 runs (167 to 169 atoms): 95 to 1,216 s each on one H200.", "permittivities by perturbation theory, in r²SCAN and then DD-PBE0, in our DFT code (168 atoms): 168 s on one H200.", "single points in r²SCAN, TASK, HSE06, HISS, DD-PBE0, DD-RSH-CAM, with the search for lower states, in our DFT code (168 atoms): 219 s on one H200.", "G₀W₀ on r²SCAN, in our DFT code (168 atoms): 45 s on one H200.", "effective masses by perturbation theory, in r²SCAN, TASK and HSE06, in our DFT code (168 atoms): 24 s on one H200.", "r²SCAN relaxations that test the cell's ageing, in our DFT code (167 atoms): 108 s on one H200."]}